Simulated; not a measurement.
{"material": "amorphous Ni₆₉Si₁₉Mg₁₂", "nominal_atomic_percent": {"Mg": 12.0, "Ni": 69.0, "Si": 19.0}, "how_its_cells_were_made": "The learned potential PET-MAD-S 1.6 cooled 6 melts of about 100 atoms (starting temperature 1800 to 1900 K) at 20 to 21 K/ps, with its pressure corrected to DFT's, to 45% of their starting temperature, and then to 300 K in a few ps. VASP, in r²SCAN at one k-point, without spin, then relaxed each glass's atoms and volume at 0 K. So fast a quench leaves more disorder than a real glass has, and the composition may really crystallise or unmix.", "cell": "Number 5 of 6. One cell's values scatter about the glass's.", "atoms_in_the_cell": {"Mg": 12, "Ni": 69, "Si": 19}, "structure": {"method": "A learned potential's quench, relaxed in r²SCAN by VASP.", "cubic_cell_side_angstrom": 10.52, "positions_angstrom": {"Mg": [[5.63, 4.0, 4.78], [2.89, 9.06, 7.81], [9.06, 2.47, 2.48], [9.86, 6.7, 5.58], [5.85, 8.72, 8.01], [3.62, 7.5, 10.5], [7.62, 9.84, 3.83], [6.14, 4.74, 7.75], [8.41, 4.67, 10.07], [1.7, 3.0, 2.81], [8.87, 1.34, 5.77], [8.93, 4.3, 6.96]], "Ni": [[4.0, 4.18, 9.59], [7.86, 9.34, 9.47], [2.88, 3.28, 5.29], [4.94, 0.6, 7.76], [10.09, 9.19, 0.37], [4.82, 1.92, 0.73], [7.48, 2.37, 0.31], [10.45, 2.33, 7.93], [7.98, 8.76, 1.44], [5.89, 8.56, 0.14], [0.1, 3.85, 4.57], [1.27, 7.69, 1.57], [2.95, 0.72, 1.91], [1.3, 8.14, 9.52], [8.55, 7.15, 10.0], [0.42, 0.24, 6.83], [4.82, 6.01, 1.63], [4.0, 9.93, 5.74], [6.16, 6.43, 9.58], [9.3, 6.45, 1.65], [2.69, 1.09, 6.94], [3.75, 10.18, 9.98], [5.09, 0.1, 3.64], [5.68, 8.33, 2.53], [0.91, 4.47, 6.86], [0.02, 4.24, 1.2], [8.11, 3.54, 4.62], [9.97, 9.38, 4.86], [2.63, 0.98, 4.37], [4.22, 6.58, 8.11], [5.9, 2.55, 9.06], [3.49, 4.83, 3.42], [1.5, 0.72, 9.33], [3.33, 9.12, 3.27], [7.82, 7.22, 3.43], [8.67, 9.55, 6.98], [5.73, 6.88, 6.35], [10.34, 6.35, 8.24], [0.34, 4.23, 9.36], [2.11, 5.85, 9.19], [9.89, 2.32, 10.31], [3.98, 5.44, 5.77], [0.79, 5.67, 2.97], [0.52, 8.43, 6.88], [0.61, 1.11, 1.29], [7.89, 6.82, 7.66], [2.11, 2.8, 0.25], [6.67, 1.77, 4.16], [6.46, 10.46, 5.92], [6.0, 4.31, 0.4], [0.24, 1.24, 4.06], [7.01, 4.98, 2.69], [6.83, 0.65, 1.89], [4.3, 2.41, 3.21], [1.12, 9.85, 2.92], [2.31, 5.37, 1.07], [3.49, 7.62, 5.22], [5.35, 6.45, 3.98], [7.52, 5.74, 5.26], [6.14, 0.34, 10.0], [4.37, 2.99, 7.23], [7.57, 8.12, 5.62], [2.09, 2.98, 8.32], [1.98, 6.67, 6.84], [9.58, 0.38, 8.87], [9.43, 10.48, 2.49], [8.23, 2.49, 8.54], [1.29, 7.71, 4.21], [6.66, 2.37, 6.61]], "Si": [[9.76, 8.52, 8.65], [3.92, 3.86, 1.4], [7.26, 0.56, 8.0], [8.61, 0.43, 0.45], [0.27, 6.26, 0.0], [1.77, 9.62, 5.28], [1.8, 9.75, 0.6], [0.98, 2.27, 5.95], [6.33, 2.9, 2.22], [9.89, 8.27, 2.87], [3.07, 6.93, 2.82], [3.08, 4.75, 7.56], [1.83, 5.45, 4.93], [5.52, 8.58, 4.8], [4.83, 10.1, 1.43], [3.68, 1.79, 9.22], [9.13, 5.11, 3.42], [4.68, 1.56, 5.48], [6.95, 6.71, 1.2]]}}, "density": {"method": "The volume that VASP's r²SCAN gave after the learned potential's quench.", "known_error": "Against 31 measured amorphous metals it was 3% high on average, and its root-mean-square error in a change was 9%.", "g_per_cm3": 6.95}, "resistivity": {"method": "Calculated by the Kubo–Greenwood formula, in r²SCAN without spin, by our plane-wave PAW DFT code, at 500 eV on a shifted 3×3×3 mesh. The formula's delta function is broadened to a half-width of 0.1 eV at 1/e of its height. The conductivity is averaged over the axes. The structure is VASP's relaxed one, with no thermal motion, so the temperature enters only by the Fermi function. Spin–orbit coupling, localisation beyond the cell, and a real sample's impurities, voids and surfaces are left out.", "known_error": "It narrowly missed our bar on 93 measured amorphous metals with under 40% of Mn, Fe and Co. It was about 10% low on average, and the root-mean-square error of the logarithm was 26% (32% among films), against 53% for one constant. By a split made afterwards, the 71 that are based on transition metals give 21% against 28%, with 83% of clearly different pairs in the right order, where our bar is 85%. All ten that measure over 300 µΩ cm came out at 0.4 to 0.7 of that. Only one of the 93 held nitrogen, and none was a boride or phosphide of an early transition metal.", "at_300_k_microohm_cm": 105.0, "at_other_broadenings_microohm_cm": {"0.05 eV": 97.6, "0.2 eV": 113.0, "0.4 eV": 128.0}, "notes_on_the_results": {"cautions": ["Among the checked alloys that were calculated at 100 to 200 µΩ cm, one constant did as well as this method (22%), so a small difference from another such alloy may not be real."]}}, "density_of_states": {"method": "Our sums over the same levels, in r²SCAN without spin, by our plane-wave PAW DFT code, each broadened by exp(−x²/s²) with s = 0.15 eV, and counting both spins.", "known_error": "It wasn't checked against measurements. A measured Sommerfeld coefficient is larger than the bare one, by the electrons' coupling to vibrations and spins.", "at_the_fermi_level_per_ev_and_atom": 0.65}, "run_times": ["r²SCAN ground state and Kubo–Greenwood sums in our DFT code (100 atoms): 201 s on 16 vCPUs (AMD EPYC)."]}